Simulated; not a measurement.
{"formula": "RhAu2Zn5", "space_group": "I4/mmm", "property": "optical response and colour of a metal", "method": {"name": "r²SCAN", "program": "dft", "known_error": "In our tests on 21 metals, its reflectance near 633 nm missed the measured one by 4 percentage points in the median, but by 19 to 28 in copper, TiN and AuAl₂, and in an earlier test by 38 in VN."}, "notes": ["The spectrum is that of independent particles, without local fields or spin–orbit coupling. The free electrons' damping isn't calculated, but taken as 0.1 eV. The transitions between bands are smeared by 0.1 eV, and their lifetimes, which would smooth peaks and dips, are left out.", "A reflectance is a flat surface's at normal incidence, and the colour is that of its mirror reflection in daylight. They and ε are means over polarisations. The film is free-standing and has that mean ε, and the sunlight is AM1.5G. The sphere is far smaller than the wavelength, and a value for a range is a mean over photon energy.", "r²SCAN puts the filled d bands of Au too high, so any transitions from them begin too low, in a true metal by some tenths of an eV.", "The lowest plasmon is taken as the first energy at which ε₁ rises through zero with an ε₂ under 2, or under 5 if that zero is sharp. The strongest peak of energy loss can lie far higher. Over 8 eV ε₁ often grazes zero, so the plasmon can be many eV wide, and another zero could have counted. Its energy hasn't been tested against measurement."], "values": {"unscreened_plasma_energy_of_free_electrons_eV": 6.79, "least_unscreened_plasma_energy_over_polarisations_eV": 5.25, "polarisation_of_plasmon_and_onset": "across c", "lowest_plasmon_eV": 12.73, "interband_onset_eV": null, "reflectance_percent": {"450 nm": 49, "550 nm": 56, "633 nm": 63, "650 nm": 65}, "permittivity_at_633_nm": {"ε1": -8.7, "ε2": 15}, "interband_ε2": {"0.5 eV": 36, "0.75 eV": 33, "1 eV": 23, "1.25 eV": 22, "1.5 eV": 21, "2 eV": 14, "3 eV": 12, "5 eV": 7.4}, "plasmonic_quality_−ε1/ε2_at_633_nm": 0.56, "colour_CIELAB": {"L*": 80, "a*": 3, "b*": 8, "C*": 8}, "sunlight_absorbed_by_an_opaque_piece_percent": 32, "daylight_through_a_10_nm_film_percent": 31, "width_of_hyperbolic_range_eV": 0.0, "absorption_of_a_small_sphere_in_water_um2_per_um3": {"400 to 700 nm": 20, "700 to 1350 nm": 4.0}, "mean_interband_ε2_from_800_to_2500_nm": 26}, "structure": {"cell": {"a": 4.012, "c": 14.533}, "sites": [["Rh", "2a", 0, 0, 0], ["Au", "4e", 0, 0, 0.2399], ["Zn", "2b", 0, 0, 0.5], ["Zn", "8g", 0, 0.5, 0.1182]], "relaxed_in": "r²SCAN", "starting_structure": "a calculated one from the Alexandria database"}, "ground_state": {"method": "r²SCAN", "program": "dft", "energy_above_hull_meV_per_atom": 34, "magnetic_order": "none"}, "notes_on_the_results": {"notes": ["The free electrons' plasma energy is 6.79 eV (7.4 across c and 5.3 along c). The plasmon is given for light polarised across c, where the crystal conducts best. That polarisation's ε₁ first rises through zero at 2.92 eV, but with an ε₂ of 11 that is too damped to count as a plasmon. The lowest zero that is sharp, or has little loss, is the plasmon at 12.73 eV.", "For light polarised across c, the ε₂ of the transitions between bands is already over 1 at 0.3 eV, the lowest energy that is looked at, so no onset is given. A clear window, in which it stays under 1 just above the plasmon, is looked for only where the plasmon lies under 5 eV.", "At 633 nm, depending on the polarisation, it reflects 62% across c and 66% along c, a contrast of 4 points.", "The absorption of a small sphere of it in water has no strong, clear peak between 0.5 and 5 eV, but rises to 72 μm² per μm³ by 5 eV. The sphere's plasmon needs ε₁ near −3.5 and a small ε₂.", "From 1.05 eV to 1.36 eV, ε₁ is negative for one polarisation and positive for another, and that is the widest of several such stretches. But to count as hyperbolic it has to be larger in size than ε₂ in both, and no such range is 0.05 eV wide. Within that stretch it comes nearest at 1.16 eV, where ε is −37 + 17i across c and 3.4 + 39i along c."]}, "run_times": {"this_property": ["r²SCAN single point with independent-particle optics (8 atoms, 512 k-points, 102 bands, k·p interpolation between the k-points): 66 s on 4 vCPUs (AMD EPYC)."]}}